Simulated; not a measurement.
{"formula": "Ba2NpCl8", "space_group": "C2/m", "property": "magnetic ground state among collinear orders", "method": {"name": "r²SCAN+rVV10", "program": "dft", "known_error": "On compounds of Ce, Yb and the actinides in our tests, it told rightly whether a magnet has a net moment or is an antiferromagnet in 29 of 41, and gave moments to 30 of 43 that have no magnetic order."}, "notes": ["The moments are spins alone, and a site's is that within a sphere whose radius is about 0.4 of its atom's shortest bond.", "The values with spin–orbit coupling rest on a further run, with no atom moved and the spins started along c. All the others leave it out. A small change in an actinide's spin doesn't show that the coupling matters little.", "A partly filled 5f shell has several states in r²SCAN, and a calculation can end in one that is up to 0.1 eV per atom above the lowest, with another gap and another ranking of the magnetic orders.", "The moments on neptunium are the spins alone, without the orbital moment, which opposes the spin and is usually as large or larger. The real moments on neptunium, and their order, may be quite different, or they may vanish.", "r²SCAN puts the filled 5f levels of neptunium too high and the empty ones too low, so the real gap may be much wider than r²SCAN's, as it was by 1.5 to 2 eV in our tests of three dioxides."], "caution": "Some of these results are doubtful; see the notes after them.", "values": {"magnetic_order": "ferromagnetic", "kind_of_order_is_decided_in_this_method": false, "net_moment_μB_per_formula_unit": 3.0, "magnetisation_T": 0.12, "site_moments_μB": {"Np": 2.9}, "with_spin_orbit": {"sizes_of_spin_moments_μB": {"Np": 2.76}, "net_spin_moment_μB_per_formula_unit": 2.88}, "without_it_on_the_same_k_points": {"sizes_of_spin_moments_μB": {"Np": 2.9}, "net_spin_moment_μB_per_formula_unit": 3.0}, "list_of_orders": [{"order": "spins opposed in none of the Np–Np pairs at 4.90 Å, all at 6.41 Å and none at 10.07 Å", "energy_meV_per_magnetic_atom": -0.1}, {"order": "spins opposed in none of the Np–Np pairs at 4.90 Å, all at 6.41 Å and all at 10.07 Å", "energy_meV_per_magnetic_atom": -0.1}, {"order": "parallel spins", "energy_meV_per_magnetic_atom": 0}, {"order": "spins opposed in none of the Np–Np pairs at 4.90 Å, none at 6.41 Å and all at 10.07 Å", "energy_meV_per_magnetic_atom": 0.0}, {"order": "spins opposed in all of the Np–Np pairs at 4.90 Å, all at 6.41 Å and half at 10.07 Å", "energy_meV_per_magnetic_atom": 1.7}]}, "structure": {"cell": {"a": 19.536, "b": 4.902, "c": 6.411, "beta": 105.4}, "sites": [["Ba", "4i", 0.3282, 0, 0.3155], ["Np", "2a", 0, 0, 0], ["Cl", "4i", 0.0861, 0, 0.3996], ["Cl", "4i", 0.13, 0, 0.944], ["Cl", "4i", 0.2734, 0, 0.7367], ["Cl", "4i", 0.4804, 0, 0.2135]], "relaxed_in": "r²SCAN+rVV10", "starting_structure": "a calculated one from the Alexandria database"}, "ground_state": {"method": "r²SCAN+rVV10", "program": "dft", "energy_above_hull_meV_per_atom": 27}, "notes_on_the_results": {"notes": ["By their coarse meshes of k-points, the list's energies can be several meV off.", "The magnetic order is undecided, since the lowest states are too close to rank with confidence. One of them has opposed spins and no net moment, and the values are for another.", "No state is clearly lower than this one, of those found from eight collinear starts. The list's distances and energies, per Np, are from rougher runs with fewer k-points, on the structure relaxed from parallel spins. With the full k-points, and relaxed only where that promised a gain, the best other state lies 0.1 meV per Np lower. That is so slight that parallel spins are shown by convention. The gap depends on the order: in r²SCAN+rVV10 and on the same k-points, another state, with opposed spins and no net moment, has a gap that is 0.06 eV wider. The list leaves out further states, from +1.8 up."]}}